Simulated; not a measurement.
{"formula": "C2H4N4O", "space_group": "P2_1/c", "property": "spin–orbit splittings at the band edges", "method": {"name": "r²SCAN with spin–orbit coupling", "program": "dft", "known_error": "In our tests on 11 semiconductors with no atom heavier than tellurium, r²SCAN's split-off energies were typically 5% under the measured ones (in Carrier and Wei, arXiv:cond-mat/0403409), while its gaps are usually too narrow, and its spin splittings have had only one test against measurement (Sakano et al., arXiv:1205.3005)."}, "notes": ["The bands, and so the gap, were made self-consistent with spin–orbit coupling, with no atom moved.", "The crystal has an inversion, which with time reversal keeps every level twofold, so no band's spins are split.", "The remaining notes are on the crystal's structure and ground state.", "In a crystal of molecules, the gap in r²SCAN+rVV10 was typically 35 to 45% narrower than by G₀W₀ in our tests."], "values": {"r²SCAN_gap_without_the_coupling_eV": 4.27, "r²SCAN_gap_with_the_coupling_eV": 4.27, "valence_top_at": "Γ", "conduction_bottom_at": "Γ", "valence_spin_splitting_meV": 0, "valence_spin_splitting_coefficient_α_eV_Å": 0, "conduction_spin_splitting_meV": 0, "conduction_spin_splitting_coefficient_α_eV_Å": 0}, "structure": {"cell": {"a": 6.304, "b": 5.088, "c": 13.565, "beta": 108.73}, "sites": [["C", "4e", 0.1586, 0.2367, 0.4085], ["C", "4e", 0.2653, 0.2177, 0.5252], ["H", "4e", 0.0551, 0.0179, 0.2746], ["H", "4e", 0.1717, 0.6611, 0.8884], ["H", "4e", 0.1533, 0.1872, 0.0616], ["H", "4e", 0.4227, 0.1718, 0.0467], ["O", "4e", 0.1019, 0.0422, 0.87], ["N", "4e", 0.1314, 0.0168, 0.3535], ["N", "4e", 0.3077, 0.559, 0.0576], ["N", "4e", 0.3491, 0.6028, 0.1505], ["N", "4e", 0.387, 0.6678, 0.2342]], "relaxed_in": "r²SCAN+rVV10", "starting_structure": "a measured one from the Crystallography Open Database"}, "ground_state": {"method": "r²SCAN+rVV10", "program": "dft", "energy_above_hull_meV_per_atom": 300, "magnetic_order": "none"}, "notes_on_the_results": {"notes": ["Without the coupling, neither edge is a threefold level that lies clear of the other bands, so no split-off energy is given.", "The remaining notes are on the crystal's structure and ground state.", "Its volume ends 6% smaller than in the measured structure from which it began. The calculation leaves out thermal and zero-point expansion."]}, "run_times": {"this_property": ["r²SCAN single point (44 atoms, 24 k-points): 13 s on 4 vCPUs (AMD EPYC).", "r²SCAN single point (44 atoms, 100 k-points): 12 s on 16 vCPUs (AMD EPYC).", "r²SCAN single point with band energies, 2 runs (44 atoms, 24 k-points): 5 s (bands at 5 k-points) and 8 s (bands at 70 k-points) on 16 vCPUs (AMD EPYC).", "r²SCAN+SOC single point with band energies (44 atoms, 24 k-points, with a search for the band edges over many further k-points): 15 s on 16 vCPUs (AMD EPYC).", "Together these used 12 vCPU-minutes."]}}